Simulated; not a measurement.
{"formula": "MgCdSe2", "space_group": "P3m1", "property": "refractive index and optical absorption", "method": {"name": "r²SCAN+rVV10 by independent particles, moved to HSE06's gap, without excitons, local fields, phonons or spin–orbit coupling", "program": "dft", "known_error": "In our tests on 54 crystals with direct gaps over 1.2 eV, it missed the refractive index measured below the gap by 3% on average, while Abbe numbers were about a quarter too high, and absorption near the edge was often only half the measured."}, "notes": ["The onsets share the error of HSE06's gap. In our tests on 150 semiconductors to which it gave 1 to 4 eV, HSE06 missed the measured gap by 0.3 eV on average, and was up to about 1 eV too narrow in ionic ones.", "The remaining notes are on the crystal's structure and ground state.", "The gap in r²SCAN+rVV10 is typically 20 to 30% too narrow, by our tests."], "caution": "Some of these results are doubtful; see the notes after them.", "structure": {"cell": {"a": 4.262, "c": 6.922}, "sites": [["Mg", "1a", 0, 0, 0], ["Cd", "1b", "1/3", "2/3", 0.4932], ["Se", "1a", 0, 0, 0.6285], ["Se", "1b", "1/3", "2/3", 0.1111]], "relaxed_in": "r²SCAN+rVV10", "starting_structure": "a calculated one from the Open Quantum Materials Database"}, "values": {"refractive_index_at_long_wavelengths": 2.26, "electronic_permittivity": 5.12, "refractive_index_at_589_nm": 2.43, "refractive_index_at_589_nm_by_polarisation": {"across c": 2.43, "along c": 2.42}, "birefringence_at_long_wavelengths": 0.013, "birefringence_at_589_nm": 0.009, "abbe_number": null, "onset_of_direct_absorption_at_1_per_μm_eV": 2.4, "onset_above_band_gap_eV": 0.04, "onset_of_direct_absorption_at_10_per_μm_eV": 3.58, "direct_absorption_at_589_nm_per_μm": 0, "efficiency_of_an_ideal_solar_cell_0.5_μm_thick_by_direct_absorption_percent": 14.0}, "ground_state": {"method": "r²SCAN+rVV10", "program": "dft", "energy_above_hull_meV_per_atom": 13, "magnetic_order": "none"}, "notes_on_the_results": {"notes": ["Every transition is moved up by 0.47 eV, which makes the least direct gap 2.36 eV, as in HSE06. That is also its band gap.", "The transition across r²SCAN+rVV10's least direct gap, at Γ, is allowed: its Kane energy 2|p|²/m is 7.00 eV, as a mean over polarisations (11 across c and 0.00 along c). That is summed over the 2 transitions within about 0.03 eV of the lowest.", "Some polarisation reaches 1 per μm at 2.38 eV, and at 2.57 eV all of them do, a spread of 0.19 eV. By axis, it is first reached at 2.38 eV across c and 2.57 eV along c.", "Up to 9 eV, the mean ε₂, smoothed, has peaks of 7.5 at 5.6 eV, 9.0 at 6.6 eV and 7.6 at 7.8 eV.", "The mean index rises by 0.1832 from 656 to 486 nm, for an Abbe number of 7.8, which doesn't count, since the crystal absorbs at or near those wavelengths.", "Sunlight (AM1.5G) offers 8.0 mA/cm² above the band gap of 2.36 eV, of which a film 500 nm thick on a mirror, with no reflection at its front, absorbs 7.4. With only the radiative loss of a perfect absorber with that gap, a film's efficiency would be 14.0%.", "Spin–orbit coupling, which is left out, narrows the least direct gap by 0.13 eV, and may move the onsets by as much."]}, "run_times": {"this_property": ["HSE06 single point (4 atoms, 108 k-points): 15 s on 16 vCPUs (Intel Xeon).", "r²SCAN+rVV10 single point with independent-particle optics, 2 runs (4 atoms, 196 k-points): 12 s (1 k-point for the optics, 8 empty bands) and 3.2 min (21 empty bands) on 4 vCPUs (AMD EPYC).", "Together these used 18 vCPU-minutes."]}}